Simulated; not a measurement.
{"formula": "SrMnGe2O6", "space_group": "C2/c", "property": "refractive index and optical absorption", "method": {"name": "r²SCAN+U by independent particles, moved to HSE06's gap, without excitons, local fields, phonons or spin–orbit coupling", "program": "dft", "known_error": "We have no test on magnets, and in our tests on 54 other crystals with direct gaps over 1.2 eV, it missed the refractive index measured below the gap by 3% on average."}, "notes": ["In a magnet one shift for all transitions is crude, and those within an ion's own shell, which colour many such crystals, are missing.", "The onsets share the error of HSE06's gap. In our tests on eight chalcogenides of divalent manganese, HSE06 missed the measured gap by 0.3 eV on average, and was about 1 eV too narrow in the one oxide.", "The remaining notes are on the crystal's structure and ground state.", "In our tests on oxides of divalent Mn or Ni, the gap in r²SCAN with a U was mostly too narrow, by up to 1.8 eV.", "r²SCAN+U can choose the wrong magnetic order, or give one to a crystal that really has none."], "values": {"refractive_index_at_long_wavelengths": 1.81, "electronic_permittivity": 3.28, "refractive_index_at_589_nm": 1.84, "refractive_index_at_589_nm_by_polarisation": {"at 14° from c": 1.81, "along b": 1.85, "at 29° from a": 1.87}, "birefringence_at_long_wavelengths": 0.05, "birefringence_at_589_nm": 0.054, "abbe_number": 36, "onset_of_direct_absorption_at_1_per_μm_eV": 3.86, "onset_above_band_gap_eV": 0.91, "onset_of_direct_absorption_at_10_per_μm_eV": 5.35, "direct_absorption_at_589_nm_per_μm": 0, "efficiency_of_an_ideal_solar_cell_0.5_μm_thick_by_direct_absorption_percent": 0.9}, "structure": {"cell": {"a": 10.395, "b": 9.42, "c": 5.529, "beta": 104.74}, "sites": [["Sr", "4e", 0, 0.1914, 0.25], ["Mn", "4e", 0, 0.5936, 0.25], ["Ge", "8f", 0.2178, 0.0953, 0.7812], ["O", "8f", 0.1108, 0.413, 0.1392], ["O", "8f", 0.142, 0.2544, 0.6823], ["O", "8f", 0.1465, 0.0219, 0.0181]], "relaxed_in": "r²SCAN+U (U = 1.7 eV on Mn)", "starting_structure": "a calculated one from the Materials Project"}, "ground_state": {"method": "r²SCAN+U", "program": "dft", "energy_above_hull_meV_per_atom": 0, "magnetic_order": "antiferromagnetic"}, "notes_on_the_results": {"notes": ["Every transition is moved up by 0.97 eV, which makes the least direct gap 2.96 eV, as in HSE06. That is also its band gap, to within 0.02 eV.", "The transition across r²SCAN+U's least direct gap is forbidden or nearly so: its Kane energy 2|p|²/m is under 0.01 eV. The first transition at that point whose mean Kane energy is 1 eV or more lies 1.99 eV higher.", "Direct absorption that is under 1 per μm, but can still matter in a thick piece, begins at the least direct gap of 2.96 eV.", "Some polarisation reaches 1 per μm at 3.79 eV, and at 4.04 eV all of them do, a spread of 0.25 eV. The first polarisation lies at 35° from c and the last at 9° from a, 79° apart.", "Sunlight (AM1.5G) offers 2.2 mA/cm² above the band gap of 2.95 eV, of which a film 500 nm thick on a mirror, with no reflection at its front, absorbs 0.4. With only the radiative loss of a perfect absorber with that gap, a film's efficiency would be 0.9%."]}, "run_times": {"this_property": ["HSE06 single point with band energies (40 atoms, 16 k-points, bands at 4 k-points, spin-polarised): 73 s on 32 vCPUs (AMD EPYC).", "r²SCAN+U single point with independent-particle optics, 2 runs (40 atoms, 72 k-points, spin-polarised): 64 s (1 k-point for the optics, 96 empty bands) and 64 min (155 empty bands) on 16 vCPUs (AMD EPYC).", "Together these used 18 vCPU-hours."]}}